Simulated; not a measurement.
{"formula": "Ba2Sr2P2O", "space_group": "I4/mmm", "property": "relaxed structure and formation energy", "method": {"name": "r²SCAN+rVV10", "program": "dft", "known_error": "On compounds with a large volume per atom in our tests, it missed measured formation enthalpies by 0.06 eV per atom and volumes by 1.7% on average. Its competing phases and elements may have used one too. Put on one zero, their energies agreed within 0.13 meV per atom in nine of ten, but about one magnetic run in fifty ended in another state."}, "notes": ["A learned potential took the relaxation's first steps, and DFT finished it. No distortion of lower symmetry was looked for, except any that an order of spins or orbitals brings, so the crystal may be unstable against one.", "The hull is built from a list of measured and predicted phases of these elements, in the same method. Most of those were relaxed by a learned potential and then loosely by DFT, which in a few left the potential's cell as it was.", "Our list of phases has no other structure of this formula, so none was compared."], "caution": "Some of these results are doubtful; see the notes after them.", "structure": {"cell": {"a": 4.855, "c": 16.71}, "sites": [["Ba", "4e", 0, 0, 0.1734], ["Sr", "4c", 0, 0.5, 0], ["P", "4e", 0, 0, 0.3697], ["O", "2a", 0, 0, 0]], "relaxed_in": "r²SCAN+rVV10", "before_relaxation": {"source": "a calculated one, made by putting other elements into a structure from the Materials Project or the Crystallography Open Database and relaxing it with the learned potential PET-OMat", "space_group": "I4/mmm", "cell": {"a": 4.902, "c": 16.898}, "sites": [["Ba", "4e", 0, 0, 0.1745], ["Sr", "4c", 0, 0.5, 0], ["P", "4e", 0, 0, 0.3699], ["O", "2a", 0, 0, 0]]}}, "values": {"formation_energy_eV_per_atom": -1.834, "energy_above_hull_meV_per_atom": 0, "cohesive_energy_eV_per_atom": 4.45, "band_gap_eV": 0.87, "gap_is_direct": true, "least_direct_gap_eV": 0.87, "density_g_per_cm3": 4.45, "volume_Å3_per_atom": 28.13, "magnetic_order": "none", "dimensions_of_bonding": 3, "is_polar": false, "nearest_neighbours_Å": {"Sr–O": 2.43, "Ba–O": 2.9, "Sr–P": 3.26}, "neighbours": {"Ba": "1 O at 2.90 Å and 5 P (1 at 3.28 and 4 at 3.51 Å) [BaOP₅ octahedron, angles 78 to 102°]", "Sr": "2 O at 2.43 Å (180° apart) and 4 P at 3.26 Å [SrO₂P₄ octahedron, angles 84 to 96°]", "P": "4 Sr at 3.26 Å and 5 Ba (1 at 3.28 and 4 at 3.51 Å)", "O": "4 Sr at 2.43 Å and 2 Ba at 2.90 Å"}, "shortest_distances_of_other_pairs_Å": {"Sr–Sr": 3.43, "Ba–Sr": 3.78}, "lowest_mixture_of_other_formulas": [{"formula": "Ba3P2", "space_group": "I-42d", "share_of_atoms": 0.476, "formation_energy_eV_per_atom": -1.259, "structure_is_from": "the Materials Project"}, {"formula": "Sr4P2O", "space_group": "I4/mmm", "share_of_atoms": 0.333, "formation_energy_eV_per_atom": -1.809, "structure_is_from": "the Materials Project"}, {"formula": "SrO", "space_group": "Fm-3m", "share_of_atoms": 0.191, "formation_energy_eV_per_atom": -3.043, "structure_is_from": "the Materials Project"}], "energy_above_that_mixture_meV_per_atom": -52}, "notes_on_the_results": {"notes": ["Through its 5 P and 1 O, Ba shares faces with 4 Sr, edges with 8 Ba, and corners with 5 Ba (Ba–O/P–Ba 156 to 180°) and 12 Sr. Through its 4 P and 2 O, Sr shares faces with 4 Ba and 4 Sr, edges with 2 Sr, and corners with 12 Ba and 2 Sr (Sr–O–Sr 180°).", "The formation energy is relative to bcc Ba, fcc Sr (ferromagnetic in r²SCAN+rVV10, unlike the real metal; the moments lower that metal by about 8 meV per Sr atom), black P (measured enthalpies usually start from red P or else from white P, which lies higher) and O₂ molecules.", "The relaxed crystal is itself among the listed phases, one from Alexandria.", "No moments survive from a start with parallel spins.", "The band gap is direct, at the zone-boundary point k = (0, 0, 1). Here k is in the reciprocal axes of the conventional cell.", "At its size, the gap in r²SCAN+rVV10 is typically 20 to 40% too narrow, by our tests, and can be under half the real one."]}, "run_times": {"relaxation_and_ground_state": ["The learned potential PET-MAD, first guess at the structure, which DFT may not use (7 atoms): 16 s on 4 vCPUs (AMD EPYC).", "r²SCAN+rVV10 single point, 2 runs (7 atoms): 12 s (243 k-points) and 15 s (75 k-points, spin-polarised) on 4 vCPUs.", "r²SCAN+rVV10 relaxation (7 atoms, 100 k-points, 5 steps): 14 s on 4 vCPUs (AMD EPYC).", "r²SCAN+rVV10 single point with band energies, 2 runs (7 atoms, 147 k-points): 10 s (bands at 3 k-points) and 13 s (bands at 66 k-points) on 4 vCPUs (AMD EPYC).", "Together these used 5.3 vCPU-minutes."]}}